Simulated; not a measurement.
{"material": "YIr on BeTe(001)", "family": "metallic compounds on III–V and II–VI semiconductors", "design": {"semiconductor": "BeTe", "face": "(001)", "contact": "YIr"}, "name": "YIr on BeTe(001)", "semiconductor": "BeTe", "semiconductor_face": "(001)", "contact": "YIr", "contact_structure": "relaxed from COD 1523282", "contact_space_group": "Pm-3m", "spin": "none, so any magnetic order is left out", "terminating_element": null, "segregated_element": null, "method": "Periodic cells of alternating semiconductor and contact, each with two interfaces and its own orientation of the contact, which takes the strain. The learned potential PET-MAD chose each cell's endings and arrangement. Our DFT code then relaxed all but the semiconductor's middle in r²SCAN (PAW, 480 eV). A barrier joins r²SCAN's Fermi level to the bulk's HSE06 band edges through the electrostatic potential in that middle, with spin–orbit coupling in the valence edge. It and the interface energy are means of the cell's two interfaces. The interface energy is against the bulk semiconductor and the strained contact, whose strain energy is the learned potential's, at the chemical potentials given, which are in the middle of any range that is left free, and against the pure element for any added atoms. That with no reservoir has each cell at the potentials that favour it least, of those that the two crystals allow. A relaxation has settled once its forces are under 0.12 eV/Å and the next step promises under 0.03 eV, or once they are under 0.35 eV/Å and two steps have gained under 0.03 eV.", "check_against_measurements": {"summary": "This method failed its comparison with measurements on such contacts. Against 47 published barriers of cleanly laid contacts on III–V crystals, nearly all pure metals and two on an antimony-covered face, it was 0.30 eV off (root mean square), and 0.19 eV too low on average. The difference between two contacts on one crystal was 0.22 eV off, which is worse than the 0.17 eV of predicting none, though the difference between two semiconductors under one metal did beat that. These compounds, the ordered alloys and interface energies are unchecked. So these values are this method's, and aren't known to be a real contact's.", "properties": {}}, "notes": ["every interface is clean and at 0 K; the search lets the outer 3 to 4 Å of each crystal mix, which for a reactive metal can take up most or all of the contact, as that may be only 11 Å thick", "the search is short and can miss the lowest arrangement, and the barriers have no image lowering or band bending", "the k-mesh is shifted to leave out the zone's centre, so states at a band's very edge aren't sampled; a negative barrier means that the Fermi level lies in the band, and its size is rough", "VASP supplied the band edges' small steps from the k-mesh to the true extrema, and the spin–orbit shift", "the comparison with measurements above has no II–VI crystal; in a separate one, electron barriers on ZnS, ZnTe and CdTe were nearly 0.4 eV too low"], "caution": "Some of these results are doubtful; see the notes after them.", "electron_barrier_eV": 1.37, "hole_barrier_eV": 1.04, "hse06_band_gap_eV": 2.41, "interface_energy_J_per_m2": -0.21, "interface_energy_with_no_reservoir_J_per_m2": 0.64, "values_are": "means over the cells", "cells_without_a_result": 0, "barrier_standard_error_eV": 0.15, "barrier_standard_error_is": "from the difference between a cell's two interfaces", "chemical_potentials_against_the_elements_eV": {"Be": -0.47, "Te": -0.47, "Y": -0.88, "Ir": -0.88}, "cells": [{"contact_face": "(111)", "contact_strains_percent": [-0.6, -4.3], "area_angstrom2": 96.1, "formula": "Be48Ir30Te56Y37", "electron_barrier_eV": 1.65, "hole_barrier_eV": 0.76, "interface_energy_J_per_m2": -0.34, "rough_electron_barriers_at_the_semiconductors_upper_and_lower_faces_from_the_field_in_its_middle_eV": [1.31, 1.99], "k_mesh": [4, 2, 1], "largest_force_eV_per_angstrom": 0.081, "relaxation_settled": true, "thickest_mixed_layer_angstrom": 2.3, "contact_atoms": 67, "contact_atoms_over_3.6_angstrom_from_the_semiconductors": 38, "structure_from_the_learned_potential": {"lattice_angstrom": [[-8.005, 0.0, 0.0], [-4.002, -12.007, 0.0], [1.492, 5.377, 40.144]], "species": ["Ir", "Ir", "Ir", "Ir", "Ir", "Y", "Y", "Y", "Y", "Y", "Ir", "Ir", "Ir", "Ir", "Ir", "Te", "Y", "Y", "Y", "Be", "Y", "Y", "Y", "Te", "Te", "Te", "Te", "Te", "Te", "Be", "Be", "Be", "Be", "Be", "Te", "Te", "Te", "Te", "Te", "Te", "Be", "Be", "Be", "Be", "Be", "Be", "Te", "Te", "Te", "Te", "Te", "Te", "Be", "Be", "Be", "Be", "Be", "Be", "Te", "Te", "Te", "Te", "Te", "Te", "Be", "Be", "Be", "Be", "Be", "Be", "Te", "Te", "Te", "Te", "Te", "Te", "Be", "Be", "Be", "Be", "Be", "Be", "Te", "Te", "Te", "Te", "Te", "Te", "Be", "Be", "Be", "Be", "Be", "Be", "Te", "Te", "Te", "Te", "Te", "Te", "Be", "Be", "Be", "Be", "Be", "Be", "Te", "Te", "Te", "Te", "Te", "Te", "Be", "Be", "Be", "Be", "Be", "Be", "Te", "Te", "Te", "Te", "Te", "Te", "Y", "Y", "Y", "Y", "Y", "Y", "Te", "Ir", "Ir", "Ir", "Ir", "Ir", "Y", "Y", "Y", "Y", "Y", "Ir", "Ir", "Ir", "Ir", "Ir", "Y", "Y", "Y", "Y", "Y", "Ir", "Ir", "Ir", "Ir", "Ir", "Y", "Y", "Y", "Y", "Y", "Ir", "Ir", "Ir", "Ir", "Ir", "Y", "Y", "Y", "Y", "Y"], "cartesian_positions_angstrom": [[-6.89, -9.791, -17.157], [-2.915, -7.442, -17.065], [-2.93, -2.59, -17.101], [-6.989, -5.008, -17.064], [-6.927, -0.143, -16.887], [-4.32, -5.01, -16.221], [-8.312, -2.617, -16.034], [-8.246, -7.368, -15.998], [-4.237, -9.682, -15.834], [-4.175, -0.268, -15.99], [-9.495, -9.903, -15.232], [-5.586, -2.602, -15.238], [-9.782, -5.233, -15.015], [-1.522, -0.32, -14.881], [-5.476, -7.149, -14.752], [-6.958, -9.793, -14.423], [-6.922, -4.778, -13.901], [-2.998, -2.883, -13.975], [-6.86, -0.311, -13.821], [-3.765, -6.016, -13.82], [-9.976, -8.179, -13.082], [-6.101, -11.889, -12.084], [-5.908, -7.991, -12.073], [-3.784, -10.08, -11.523], [-8.038, -2.174, -11.477], [-8.202, -9.924, -11.253], [-3.868, -5.868, -11.338], [-4.064, -2.041, -11.261], [-8.024, -5.963, -11.284], [-6.119, -1.96, -9.92], [-2.008, -2.093, -9.828], [-9.973, -6.029, -9.804], [-10.046, -9.998, -9.74], [-6.024, -5.95, -9.751], [-5.988, -12.009, -8.614], [-5.957, -8.025, -8.58], [-6.046, -0.021, -8.465], [-6.0, -3.932, -8.46], [-1.976, -4.047, -8.422], [-10.024, -7.996, -8.419], [-3.954, -0.017, -7.147], [-7.935, -8.006, -7.115], [-0.069, -0.007, -7.102], [-4.053, -7.978, -7.065], [-3.997, -3.989, -7.036], [-7.986, -4.005, -7.018], [-7.992, -6.023, -5.655], [-8.011, -1.992, -5.647], [-4.011, -5.993, -5.641], [-3.996, -1.983, -5.661], [-7.99, -10.019, -5.693], [-4.016, -10.004, -5.669], [-6.004, -10.006, -4.245], [-6.004, -6.004, -4.245], [-10.006, -10.006, -4.245], [-2.001, -6.004, -4.245], [-2.001, -2.001, -4.245], [-6.004, -2.001, -4.245], [-6.004, -8.005, -2.83], [-6.004, -4.002, -2.83], [-10.006, -8.005, -2.83], [-2.001, -4.002, -2.83], [-2.001, 0.0, -2.83], [-6.004, 0.0, -2.83], [-4.002, -12.007, -1.415], [-4.002, -8.005, -1.415], [-8.005, -12.007, -1.415], [-8.005, -8.005, -1.415], [-8.005, -4.002, -1.415], [-4.002, -4.002, -1.415], [-4.002, -10.006, 0.0], [-4.002, -6.004, 0.0], [-8.005, -10.006, 0.0], [-8.005, -6.004, 0.0], [-8.005, -2.001, 0.0], [-4.002, -2.001, 0.0], [-6.004, -2.001, 1.415], [-10.006, -10.006, 1.415], [-2.001, -2.001, 1.415], [-6.004, -10.006, 1.415], [-6.004, -6.004, 1.415], [-2.001, -6.004, 1.415], [-6.004, 0.0, 2.83], [-10.006, -8.005, 2.83], [-2.001, 0.0, 2.83], [-6.004, -8.005, 2.83], [-6.004, -4.002, 2.83], [-2.001, -4.002, 2.83], [-4.002, -4.002, 4.245], [-8.005, -12.007, 4.245], [-8.005, -4.002, 4.245], [-4.002, -12.007, 4.245], [-4.002, -8.005, 4.245], [-8.005, -8.005, 4.245], [-3.998, -2.002, 5.659], [-7.998, -9.997, 5.66], [-8.02, -2.003, 5.682], [-4.008, -9.999, 5.677], [-3.995, -6.015, 5.661], [-8.011, -6.012, 5.677], [-5.994, -2.002, 7.048], [-9.992, -9.958, 7.054], [-5.99, -6.052, 7.054], [-6.016, -9.983, 7.082], [-2.014, -6.026, 7.083], [-2.025, -2.0, 7.092], [-6.003, -4.038, 8.43], [-10.005, -11.975, 8.429], [-6.049, -11.996, 8.512], [-2.045, -4.013, 8.511], [-5.982, -8.022, 8.541], [-9.983, -7.992, 8.54], [-3.986, -12.004, 9.817], [-7.987, -4.004, 9.817], [-8.088, -11.922, 9.892], [-4.084, -4.091, 9.89], [-3.978, -8.085, 9.946], [-7.981, -7.927, 9.95], [-7.83, -2.001, 11.189], [-4.221, -2.005, 11.377], [-7.794, -5.896, 11.427], [-3.798, -10.117, 11.426], [-7.984, -9.902, 11.44], [-3.977, -6.116, 11.438], [-2.028, -3.928, 12.257], [-2.031, -0.081, 12.256], [-9.589, -11.457, 13.789], [-5.577, -4.569, 13.791], [-5.606, -8.969, 13.849], [-9.607, -7.046, 13.848], [-1.21, -2.005, 14.435], [-2.9, -4.63, 14.879], [-6.906, -11.383, 14.874], [-6.925, -6.794, 15.15], [-10.932, -9.222, 15.148], [-6.736, -1.992, 15.236], [-4.025, -2.005, 15.785], [-4.238, -11.559, 15.973], [-8.237, -4.458, 15.969], [-4.212, -6.818, 16.052], [-8.225, -9.197, 16.046], [-5.503, -4.355, 16.868], [-9.512, -11.663, 16.878], [-9.55, -6.8, 17.037], [-5.555, -9.214, 17.019], [-1.508, -2.009, 17.152], [-6.849, -6.789, 18.044], [-2.861, -4.409, 18.024], [-6.771, -2.007, 18.015], [-6.87, -11.613, 18.008], [-10.861, -9.229, 18.044], [-8.184, -4.4, 19.014], [-4.113, -2.004, 19.016], [-4.189, -11.632, 19.02], [-8.186, -9.207, 19.031], [-4.159, -6.806, 19.062], [-5.491, -9.205, 20.048], [-9.482, -6.799, 20.071], [-5.484, -4.406, 20.006], [-1.453, -2.024, 20.101], [-9.511, -11.626, 20.025], [-6.771, -6.803, 21.091], [-2.824, -4.418, 21.101], [-6.772, -2.024, 21.105], [-6.83, -11.609, 20.986], [-10.823, -9.213, 21.076], [-4.139, -11.64, 22.077], [-8.158, -9.185, 22.043], [-4.068, -6.796, 22.114], [-8.139, -4.438, 22.072], [-4.108, -2.023, 22.058]]}, "structure_relaxed_in_r2scan": {"lattice_angstrom": [[-8.005, 0.0, 0.0], [-4.002, -12.007, 0.0], [1.522, 5.372, 40.165]], "species": ["Ir", "Ir", "Ir", "Ir", "Ir", "Y", "Y", "Y", "Y", "Y", "Ir", "Ir", "Ir", "Ir", "Ir", "Te", "Y", "Y", "Y", "Be", "Y", "Y", "Y", "Te", "Te", "Te", "Te", "Te", "Te", "Be", "Be", "Be", "Be", "Be", "Te", "Te", "Te", "Te", "Te", "Te", "Be", "Be", "Be", "Be", "Be", "Be", "Te", "Te", "Te", "Te", "Te", "Te", "Be", "Be", "Be", "Be", "Be", "Be", "Te", "Te", "Te", "Te", "Te", "Te", "Be", "Be", "Be", "Be", "Be", "Be", "Te", "Te", "Te", "Te", "Te", "Te", "Be", "Be", "Be", "Be", "Be", "Be", "Te", "Te", "Te", "Te", "Te", "Te", "Be", "Be", "Be", "Be", "Be", "Be", "Te", "Te", "Te", "Te", "Te", "Te", "Be", "Be", "Be", "Be", "Be", "Be", "Te", "Te", "Te", "Te", "Te", "Te", "Be", "Be", "Be", "Be", "Be", "Be", "Te", "Te", "Te", "Te", "Te", "Te", "Y", "Y", "Y", "Y", "Y", "Y", "Te", "Ir", "Ir", "Ir", "Ir", "Ir", "Y", "Y", "Y", "Y", "Y", "Ir", "Ir", "Ir", "Ir", "Ir", "Y", "Y", "Y", "Y", "Y", "Ir", "Ir", "Ir", "Ir", "Ir", "Y", "Y", "Y", "Y", "Y", "Ir", "Ir", "Ir", "Ir", "Ir", "Y", "Y", "Y", "Y", "Y"], "cartesian_positions_angstrom": [[-6.892, -9.804, -17.106], [-2.972, -7.418, -17.041], [-2.945, -2.594, -17.095], [-7.036, -4.996, -17.043], [-6.945, -0.126, -16.929], [-4.362, -4.968, -16.228], [-8.344, -2.593, -16.016], [-8.317, -7.36, -15.997], [-4.244, -9.665, -15.806], [-4.21, -0.293, -15.991], [-9.509, -9.929, -15.223], [-5.616, -2.6, -15.215], [-9.786, -5.169, -15.081], [-1.52, -0.259, -14.92], [-5.498, -7.13, -14.84], [-7.022, -9.807, -14.409], [-6.991, -4.79, -13.917], [-3.053, -2.915, -13.953], [-6.89, -0.321, -13.846], [-3.69, -6.126, -13.933], [-9.899, -8.25, -13.004], [-6.081, -11.9, -12.119], [-5.886, -7.976, -12.15], [-3.771, -10.083, -11.522], [-8.028, -2.164, -11.453], [-8.106, -9.918, -11.15], [-3.836, -5.862, -11.395], [-4.055, -2.008, -11.241], [-8.002, -5.98, -11.269], [-6.107, -1.957, -9.904], [-2.006, -2.081, -9.823], [-9.973, -6.028, -9.808], [-10.031, -9.998, -9.74], [-6.002, -5.969, -9.761], [-5.977, -12.014, -8.585], [-5.943, -8.022, -8.556], [-6.041, -0.016, -8.45], [-5.999, -3.947, -8.471], [-1.985, -4.043, -8.43], [-10.025, -7.993, -8.413], [-3.948, -0.019, -7.141], [-7.93, -7.999, -7.115], [-0.062, -0.013, -7.091], [-4.048, -7.973, -7.056], [-4.0, -3.992, -7.039], [-7.99, -4.01, -7.03], [-7.993, -6.02, -5.65], [-8.008, -1.999, -5.643], [-4.008, -5.991, -5.634], [-3.997, -1.986, -5.656], [-7.987, -10.014, -5.689], [-4.016, -10.006, -5.661], [-6.004, -10.006, -4.245], [-6.004, -6.004, -4.245], [-10.006, -10.006, -4.245], [-2.001, -6.004, -4.245], [-2.001, -2.001, -4.245], [-6.004, -2.001, -4.245], [-6.004, -8.005, -2.83], [-6.004, -4.002, -2.83], [-10.006, -8.005, -2.83], [-2.001, -4.002, -2.83], [-2.001, 0.0, -2.83], [-6.004, 0.0, -2.83], [-4.002, -12.007, -1.415], [-4.002, -8.005, -1.415], [-8.005, -12.007, -1.415], [-8.005, -8.005, -1.415], [-8.005, -4.002, -1.415], [-4.002, -4.002, -1.415], [-4.002, -10.006, 0.0], [-4.002, -6.004, 0.0], [-8.005, -10.006, 0.0], [-8.005, -6.004, 0.0], [-8.005, -2.001, 0.0], [-4.002, -2.001, 0.0], [-6.004, -2.001, 1.415], [-10.006, -10.006, 1.415], [-2.001, -2.001, 1.415], [-6.004, -10.006, 1.415], [-6.004, -6.004, 1.415], [-2.001, -6.004, 1.415], [-6.004, 0.0, 2.83], [-10.006, -8.005, 2.83], [-2.001, 0.0, 2.83], [-6.004, -8.005, 2.83], [-6.004, -4.002, 2.83], [-2.001, -4.002, 2.83], [-4.002, -4.002, 4.245], [-8.005, -12.007, 4.245], [-8.005, -4.002, 4.245], [-4.002, -12.007, 4.245], [-4.002, -8.005, 4.245], [-8.005, -8.005, 4.245], [-4.002, -2.002, 5.646], [-8.001, -9.996, 5.648], [-8.016, -2.002, 5.668], [-4.005, -9.999, 5.668], [-3.998, -6.014, 5.65], [-8.008, -6.012, 5.669], [-5.994, -2.0, 7.049], [-9.99, -9.972, 7.06], [-5.988, -6.04, 7.059], [-6.019, -9.984, 7.074], [-2.016, -6.029, 7.076], [-2.025, -2.001, 7.078], [-6.002, -4.027, 8.43], [-10.002, -11.983, 8.433], [-6.05, -11.993, 8.475], [-2.046, -4.019, 8.478], [-5.977, -8.014, 8.522], [-9.978, -8.0, 8.525], [-4.0, -11.996, 9.799], [-7.999, -4.016, 9.802], [-8.069, -11.938, 9.89], [-4.073, -4.072, 9.885], [-3.969, -8.084, 9.939], [-7.97, -7.935, 9.942], [-7.894, -2.0, 11.136], [-4.228, -2.003, 11.387], [-7.831, -5.898, 11.393], [-3.831, -10.119, 11.391], [-7.984, -9.923, 11.41], [-3.991, -6.095, 11.399], [-2.048, -3.942, 12.309], [-2.038, -0.078, 12.346], [-9.602, -11.4, 13.799], [-5.572, -4.637, 13.82], [-5.579, -8.991, 13.887], [-9.591, -7.006, 13.889], [-1.15, -2.043, 14.447], [-2.902, -4.628, 14.925], [-6.924, -11.361, 14.917], [-6.91, -6.797, 15.166], [-10.922, -9.21, 15.159], [-6.706, -1.926, 15.233], [-4.026, -1.999, 15.783], [-4.234, -11.543, 15.99], [-8.212, -4.469, 16.012], [-4.206, -6.825, 16.066], [-8.226, -9.18, 16.048], [-5.49, -4.351, 16.906], [-9.513, -11.652, 16.918], [-9.551, -6.8, 17.06], [-5.56, -9.207, 17.029], [-1.522, -1.992, 17.136], [-6.844, -6.788, 18.061], [-2.845, -4.399, 18.037], [-6.782, -2.006, 18.028], [-6.868, -11.61, 18.004], [-10.862, -9.228, 18.06], [-8.17, -4.396, 19.056], [-4.116, -2.002, 19.031], [-4.194, -11.626, 19.04], [-8.182, -9.207, 19.052], [-4.157, -6.818, 19.089], [-5.494, -9.204, 20.072], [-9.481, -6.791, 20.093], [-5.469, -4.407, 20.023], [-1.466, -2.021, 20.12], [-9.509, -11.629, 20.043], [-6.774, -6.804, 21.114], [-2.816, -4.41, 21.134], [-6.784, -2.028, 21.099], [-6.832, -11.606, 21.0], [-10.823, -9.22, 21.102], [-4.139, -11.645, 22.092], [-8.165, -9.183, 22.073], [-4.069, -6.797, 22.144], [-8.126, -4.421, 22.092], [-4.132, -2.026, 22.093]]}}, {"contact_face": "(110)", "contact_strains_percent": [1.5, -4.3], "area_angstrom2": 96.1, "formula": "Be48Ir27Te55Y35", "electron_barrier_eV": 0.96, "hole_barrier_eV": 1.44, "interface_energy_J_per_m2": -0.16, "rough_electron_barriers_at_the_semiconductors_upper_and_lower_faces_from_the_field_in_its_middle_eV": [1.13, 0.8], "k_mesh": [6, 2, 1], "largest_force_eV_per_angstrom": 0.087, "relaxation_settled": true, "thickest_mixed_layer_angstrom": 2.3, "contact_atoms": 62, "contact_atoms_over_3.6_angstrom_from_the_semiconductors": 43, "structure_from_the_learned_potential": {"lattice_angstrom": [[4.002, 4.002, 0.0], [-12.007, 12.007, 0.0], [-2.909, 0.875, 39.179]], "species": ["Y", "Y", "Y", "Y", "Ir", "Y", "Ir", "Y", "Ir", "Ir", "Ir", "Te", "Ir", "Ir", "Ir", "Y", "Y", "Y", "Y", "Y", "Y", "Te", "Te", "Te", "Te", "Te", "Te", "Be", "Be", "Be", "Be", "Be", "Be", "Te", "Te", "Te", "Te", "Te", "Te", "Be", "Be", "Be", "Be", "Be", "Be", "Te", "Te", "Te", "Te", "Te", "Te", "Be", "Be", "Be", "Be", "Be", "Be", "Te", "Te", "Te", "Te", "Te", "Te", "Be", "Be", "Be", "Be", "Be", "Be", "Te", "Te", "Te", "Te", "Te", "Te", "Be", "Be", "Be", "Be", "Be", "Be", "Te", "Te", "Te", "Te", "Te", "Te", "Be", "Be", "Be", "Be", "Be", "Be", "Te", "Te", "Te", "Te", "Te", "Te", "Be", "Be", "Be", "Be", "Be", "Be", "Te", "Te", "Te", "Te", "Te", "Te", "Be", "Be", "Be", "Be", "Be", "Be", "Te", "Te", "Te", "Te", "Te", "Te", "Y", "Y", "Y", "Y", "Y", "Ir", "Ir", "Ir", "Y", "Ir", "Y", "Ir", "Y", "Ir", "Y", "Y", "Y", "Ir", "Ir", "Ir", "Ir", "Ir", "Ir", "Ir", "Y", "Y", "Y", "Y", "Y", "Y", "Ir", "Ir", "Ir", "Ir", "Ir", "Ir", "Y", "Y", "Y", "Y", "Y", "Y"], "cartesian_positions_angstrom": [[-1.466, 2.293, -16.288], [-10.073, 13.843, -16.228], [-7.593, 7.912, -16.086], [-4.033, 7.817, -16.128], [-8.78, 11.26, -16.08], [-0.712, 6.925, -16.062], [-2.766, 4.981, -16.101], [-6.747, 13.233, -15.96], [0.474, 4.342, -16.035], [-8.058, 15.8, -15.94], [-1.828, 9.588, -15.906], [-5.812, 10.135, -15.005], [-3.961, 6.041, -13.967], [0.137, 2.145, -14.006], [-8.349, 9.8, -13.923], [2.095, 4.142, -13.547], [-1.692, 4.276, -13.515], [-10.235, 11.851, -13.449], [-2.068, 8.192, -13.11], [-5.936, 7.932, -12.837], [-6.015, 12.001, -12.617], [0.02, 6.116, -11.596], [-8.074, 14.025, -11.505], [-3.972, 9.982, -11.361], [-0.003, 2.009, -11.352], [-3.975, 6.026, -11.267], [-8.006, 9.974, -11.238], [1.98, 6.023, -9.982], [-1.879, 6.012, -9.922], [1.974, 2.021, -9.929], [-6.116, 14.032, -9.881], [-1.975, 9.994, -9.808], [-6.0, 9.948, -9.787], [1.988, 4.027, -8.548], [-1.982, 4.005, -8.545], [-10.025, 12.027, -8.517], [-1.966, 7.981, -8.481], [-6.022, 12.009, -8.498], [-5.989, 7.975, -8.428], [0.007, 3.997, -7.09], [3.973, 4.025, -7.086], [-3.958, 4.007, -7.069], [-8.041, 12.003, -7.065], [-3.962, 7.984, -7.032], [-4.017, 12.017, -7.042], [-8.01, 10.01, -5.67], [-8.007, 14.015, -5.692], [-3.993, 5.991, -5.66], [-4.003, 10.004, -5.675], [0.0, 2.006, -5.677], [0.006, 6.0, -5.685], [-2.001, 10.006, -4.245], [-6.004, 10.006, -4.245], [2.001, 6.004, -4.245], [-2.001, 6.004, -4.245], [-6.004, 14.008, -4.245], [2.001, 2.001, -4.245], [-6.004, 8.005, -2.83], [-6.004, 12.007, -2.83], [-2.001, 4.002, -2.83], [-2.001, 8.005, -2.83], [-10.006, 12.007, -2.83], [2.001, 4.002, -2.83], [0.0, 8.005, -1.415], [-4.002, 8.005, -1.415], [4.002, 4.002, -1.415], [0.0, 4.002, -1.415], [-4.002, 12.007, -1.415], [-8.005, 12.007, -1.415], [-4.002, 6.004, 0.0], [-4.002, 10.006, 0.0], [0.0, 2.001, 0.0], [0.0, 6.004, 0.0], [-8.005, 10.006, 0.0], [-8.005, 14.008, 0.0], [2.001, 6.004, 1.415], [-2.001, 6.004, 1.415], [-6.004, 14.008, 1.415], [2.001, 2.001, 1.415], [-2.001, 10.006, 1.415], [-6.004, 10.006, 1.415], [-2.001, 4.002, 2.83], [-2.001, 8.005, 2.83], [-10.006, 12.007, 2.83], [2.001, 4.002, 2.83], [-6.004, 8.005, 2.83], [-6.004, 12.007, 2.83], [4.002, 4.002, 4.245], [0.0, 4.002, 4.245], [-4.002, 12.007, 4.245], [-8.005, 12.007, 4.245], [0.0, 8.005, 4.245], [-4.002, 8.005, 4.245], [-0.037, 2.018, 5.63], [-0.058, 6.027, 5.682], [-7.952, 9.981, 5.653], [-7.985, 14.004, 5.629], [-4.024, 6.006, 5.716], [-3.972, 9.982, 5.709], [1.987, 2.027, 6.964], [-5.959, 13.97, 7.004], [-2.044, 2.053, 7.033], [-5.972, 9.961, 7.099], [-2.046, 6.017, 7.14], [-1.995, 9.986, 7.17], [-9.978, 12.011, 8.298], [1.95, 4.04, 8.36], [-5.951, 11.969, 8.47], [-2.046, 4.015, 8.56], [-6.0, 7.976, 8.64], [-2.022, 7.985, 8.682], [-11.999, 12.013, 9.599], [-8.027, 12.1, 9.726], [0.027, 3.991, 9.846], [-4.042, 11.989, 10.006], [0.021, 7.925, 10.058], [-4.04, 7.996, 10.098], [0.082, 1.908, 11.043], [-7.991, 14.128, 11.042], [-8.077, 10.146, 11.205], [0.034, 5.846, 11.576], [-4.065, 5.917, 11.663], [-4.032, 10.014, 11.739], [-1.992, 7.771, 12.946], [-6.248, 13.077, 13.301], [-6.458, 8.614, 13.307], [-9.875, 13.467, 13.287], [-1.556, 2.87, 13.305], [-8.268, 11.164, 13.722], [0.575, 2.253, 15.551], [-8.554, 8.763, 15.654], [-3.936, 5.628, 15.45], [-8.068, 13.446, 15.669], [-3.392, 10.084, 15.58], [-1.931, 7.626, 15.673], [-0.522, 5.117, 15.614], [-5.424, 8.151, 15.799], [2.705, 4.142, 15.7], [-10.036, 11.407, 15.902], [-6.64, 10.861, 15.928], [-2.48, 3.018, 15.795], [-1.649, 9.851, 18.054], [-2.237, 5.282, 18.033], [-4.962, 10.452, 18.21], [-7.697, 15.845, 18.223], [-8.37, 11.179, 18.286], [1.071, 4.59, 18.1], [-3.643, 7.84, 18.129], [-0.258, 7.311, 18.106], [-7.016, 8.442, 18.181], [-9.676, 13.844, 18.21], [-6.342, 13.181, 18.277], [-0.903, 2.582, 18.117], [-2.014, 7.569, 20.568], [1.384, 6.92, 20.521], [-5.284, 8.176, 20.638], [-7.989, 13.523, 20.708], [-4.684, 12.83, 20.671], [0.753, 2.223, 20.644], [-3.97, 5.553, 20.566], [-0.624, 4.918, 20.52], [-3.302, 10.193, 20.655], [-9.961, 11.515, 20.829], [-6.618, 10.781, 20.553], [2.705, 4.255, 20.632]]}, "structure_relaxed_in_r2scan": {"lattice_angstrom": [[4.002, 4.002, 0.0], [-12.007, 12.007, 0.0], [-2.856, 0.846, 39.26]], "species": ["Y", "Y", "Y", "Y", "Ir", "Y", "Ir", "Y", "Ir", "Ir", "Ir", "Te", "Ir", "Ir", "Ir", "Y", "Y", "Y", "Y", "Y", "Y", "Te", "Te", "Te", "Te", "Te", "Te", "Be", "Be", "Be", "Be", "Be", "Be", "Te", "Te", "Te", "Te", "Te", "Te", "Be", "Be", "Be", "Be", "Be", "Be", "Te", "Te", "Te", "Te", "Te", "Te", "Be", "Be", "Be", "Be", "Be", "Be", "Te", "Te", "Te", "Te", "Te", "Te", "Be", "Be", "Be", "Be", "Be", "Be", "Te", "Te", "Te", "Te", "Te", "Te", "Be", "Be", "Be", "Be", "Be", "Be", "Te", "Te", "Te", "Te", "Te", "Te", "Be", "Be", "Be", "Be", "Be", "Be", "Te", "Te", "Te", "Te", "Te", "Te", "Be", "Be", "Be", "Be", "Be", "Be", "Te", "Te", "Te", "Te", "Te", "Te", "Be", "Be", "Be", "Be", "Be", "Be", "Te", "Te", "Te", "Te", "Te", "Te", "Y", "Y", "Y", "Y", "Y", "Ir", "Ir", "Ir", "Y", "Ir", "Y", "Ir", "Y", "Ir", "Y", "Y", "Y", "Ir", "Ir", "Ir", "Ir", "Ir", "Ir", "Ir", "Y", "Y", "Y", "Y", "Y", "Y", "Ir", "Ir", "Ir", "Ir", "Ir", "Ir", "Y", "Y", "Y", "Y", "Y", "Y"], "cartesian_positions_angstrom": [[-1.545, 2.271, -16.285], [-10.149, 13.778, -16.262], [-7.62, 8.076, -16.135], [-4.04, 7.832, -16.097], [-8.857, 11.135, -16.165], [-0.816, 6.93, -16.061], [-2.868, 4.934, -16.153], [-6.851, 13.136, -16.025], [0.404, 4.314, -16.044], [-8.13, 15.733, -16.01], [-1.906, 9.724, -15.826], [-5.742, 10.176, -14.935], [-3.724, 6.078, -13.947], [0.108, 2.05, -13.977], [-8.354, 9.85, -13.935], [2.09, 4.051, -13.637], [-1.575, 4.277, -13.568], [-10.296, 11.809, -13.527], [-2.015, 8.142, -13.016], [-5.943, 7.765, -13.077], [-5.96, 12.039, -12.608], [0.019, 6.086, -11.527], [-8.04, 14.03, -11.474], [-3.97, 9.954, -11.335], [-0.014, 2.033, -11.326], [-3.978, 6.006, -11.274], [-7.979, 9.988, -11.248], [1.973, 6.016, -9.971], [-1.9, 6.011, -9.924], [1.987, 2.029, -9.945], [-6.074, 14.046, -9.895], [-1.976, 10.008, -9.836], [-6.0, 9.957, -9.81], [1.992, 4.021, -8.518], [-1.987, 4.006, -8.517], [-10.019, 12.033, -8.506], [-1.968, 7.993, -8.466], [-6.013, 12.016, -8.484], [-5.985, 7.987, -8.425], [0.006, 3.995, -7.089], [3.983, 4.024, -7.088], [-3.965, 4.007, -7.069], [-8.03, 12.009, -7.072], [-3.965, 7.989, -7.041], [-4.01, 12.016, -7.048], [-8.009, 10.014, -5.656], [-8.007, 14.018, -5.672], [-3.994, 5.996, -5.646], [-4.001, 10.006, -5.655], [-0.0, 2.006, -5.661], [0.006, 6.0, -5.666], [-2.001, 10.006, -4.245], [-6.004, 10.006, -4.245], [2.001, 6.004, -4.245], [-2.001, 6.004, -4.245], [-6.004, 14.008, -4.245], [2.001, 2.001, -4.245], [-6.004, 8.005, -2.83], [-6.004, 12.007, -2.83], [-2.001, 4.002, -2.83], [-2.001, 8.005, -2.83], [-10.006, 12.007, -2.83], [2.001, 4.002, -2.83], [0.0, 8.005, -1.415], [-4.002, 8.005, -1.415], [4.002, 4.002, -1.415], [0.0, 4.002, -1.415], [-4.002, 12.007, -1.415], [-8.005, 12.007, -1.415], [-4.002, 6.004, 0.0], [-4.002, 10.006, 0.0], [0.0, 2.001, 0.0], [0.0, 6.004, 0.0], [-8.005, 10.006, 0.0], [-8.005, 14.008, 0.0], [2.001, 6.004, 1.415], [-2.001, 6.004, 1.415], [-6.004, 14.008, 1.415], [2.001, 2.001, 1.415], [-2.001, 10.006, 1.415], [-6.004, 10.006, 1.415], [-2.001, 4.002, 2.83], [-2.001, 8.005, 2.83], [-10.006, 12.007, 2.83], [2.001, 4.002, 2.83], [-6.004, 8.005, 2.83], [-6.004, 12.007, 2.83], [4.002, 4.002, 4.245], [0.0, 4.002, 4.245], [-4.002, 12.007, 4.245], [-8.005, 12.007, 4.245], [0.0, 8.005, 4.245], [-4.002, 8.005, 4.245], [-0.026, 2.019, 5.618], [-0.041, 6.026, 5.661], [-7.958, 9.99, 5.643], [-7.983, 14.007, 5.62], [-4.022, 6.01, 5.693], [-3.981, 9.992, 5.69], [1.993, 2.034, 6.973], [-5.96, 13.984, 7.011], [-2.027, 2.057, 7.034], [-5.979, 9.974, 7.106], [-2.032, 6.032, 7.122], [-2.001, 9.996, 7.159], [-9.981, 12.023, 8.301], [1.976, 4.048, 8.354], [-5.953, 11.99, 8.464], [-2.024, 4.033, 8.515], [-6.005, 7.991, 8.615], [-2.018, 8.002, 8.63], [-11.99, 12.03, 9.645], [-8.027, 12.116, 9.727], [0.042, 4.021, 9.836], [-4.04, 11.991, 10.019], [0.04, 7.957, 10.018], [-4.034, 8.0, 10.082], [0.105, 1.952, 11.03], [-7.993, 14.124, 11.043], [-8.085, 10.169, 11.2], [0.04, 5.923, 11.462], [-4.068, 5.94, 11.595], [-4.047, 10.006, 11.684], [-1.994, 7.756, 12.935], [-6.284, 13.145, 13.374], [-6.458, 8.597, 13.289], [-9.898, 13.471, 13.313], [-1.599, 2.713, 13.351], [-8.255, 11.201, 13.662], [0.576, 2.196, 15.613], [-8.581, 8.76, 15.704], [-3.931, 5.606, 15.488], [-8.031, 13.441, 15.74], [-3.376, 10.103, 15.623], [-1.922, 7.606, 15.623], [-0.554, 5.027, 15.658], [-5.408, 8.134, 15.74], [2.685, 4.114, 15.726], [-10.016, 11.428, 15.921], [-6.63, 10.814, 15.891], [-2.545, 2.979, 15.783], [-1.646, 9.846, 18.097], [-2.282, 5.263, 18.083], [-4.97, 10.453, 18.25], [-7.692, 15.824, 18.26], [-8.331, 11.146, 18.3], [1.042, 4.552, 18.138], [-3.64, 7.842, 18.154], [-0.287, 7.28, 18.125], [-6.993, 8.427, 18.218], [-9.684, 13.831, 18.242], [-6.328, 13.152, 18.282], [-0.951, 2.55, 18.142], [-2.007, 7.555, 20.616], [1.345, 6.878, 20.574], [-5.29, 8.168, 20.689], [-8.0, 13.492, 20.736], [-4.631, 12.825, 20.713], [0.696, 2.17, 20.671], [-3.978, 5.543, 20.631], [-0.654, 4.877, 20.566], [-3.31, 10.18, 20.735], [-9.97, 11.486, 20.796], [-6.609, 10.793, 20.658], [2.668, 4.198, 20.668]]}}, {"contact_face": "(110)", "contact_strains_percent": [1.5, -4.3], "area_angstrom2": 96.1, "formula": "Be48Ir27Te56Y35", "electron_barrier_eV": 1.37, "hole_barrier_eV": 1.04, "interface_energy_J_per_m2": -0.16, "rough_electron_barriers_at_the_semiconductors_upper_and_lower_faces_from_the_field_in_its_middle_eV": [1.0, 1.74], "k_mesh": [4, 2, 1], "largest_force_eV_per_angstrom": 0.034, "relaxation_settled": true, "thickest_mixed_layer_angstrom": 2.4, "contact_atoms": 62, "contact_atoms_over_3.6_angstrom_from_the_semiconductors": 42, "structure_from_the_learned_potential": {"lattice_angstrom": [[8.005, 0.0, 0.0], [0.0, 12.007, 0.0], [1.35, 5.496, 39.673]], "species": ["Y", "Y", "Y", "Ir", "Y", "Ir", "Y", "Y", "Ir", "Ir", "Ir", "Ir", "Ir", "Y", "Y", "Te", "Y", "Y", "Y", "Te", "Te", "Te", "Te", "Te", "Y", "Te", "Be", "Be", "Be", "Be", "Be", "Be", "Te", "Te", "Te", "Te", "Te", "Te", "Be", "Be", "Be", "Be", "Be", "Be", "Te", "Te", "Te", "Te", "Te", "Te", "Be", "Be", "Be", "Be", "Be", "Be", "Te", "Te", "Te", "Te", "Te", "Te", "Be", "Be", "Be", "Be", "Be", "Be", "Te", "Te", "Te", "Te", "Te", "Te", "Be", "Be", "Be", "Be", "Be", "Be", "Te", "Te", "Te", "Te", "Te", "Te", "Be", "Be", "Be", "Be", "Be", "Be", "Te", "Te", "Te", "Te", "Te", "Te", "Be", "Be", "Be", "Be", "Be", "Be", "Te", "Te", "Te", "Te", "Te", "Te", "Be", "Be", "Be", "Be", "Be", "Be", "Te", "Te", "Te", "Te", "Te", "Te", "Y", "Y", "Y", "Y", "Y", "Ir", "Ir", "Te", "Ir", "Ir", "Ir", "Ir", "Y", "Y", "Y", "Y", "Ir", "Y", "Ir", "Y", "Ir", "Ir", "Ir", "Ir", "Ir", "Ir", "Y", "Y", "Y", "Y", "Y", "Y", "Ir", "Ir", "Ir", "Ir", "Ir", "Ir", "Y", "Y", "Y", "Y", "Y", "Y"], "cartesian_positions_angstrom": [[6.43, 2.766, -16.407], [3.762, 4.696, -16.435], [1.145, 6.646, -16.313], [1.223, 9.544, -16.29], [3.815, 10.67, -16.205], [6.373, 11.809, -16.245], [6.548, 8.781, -16.176], [1.024, 0.65, -16.159], [6.43, 5.811, -16.231], [3.771, 1.692, -16.136], [3.798, 7.743, -16.263], [1.109, 3.664, -16.146], [5.088, 3.738, -14.141], [4.806, 6.757, -13.901], [7.622, 4.651, -13.776], [2.64, 11.898, -13.682], [5.665, 0.795, -13.656], [1.734, 9.014, -13.603], [2.566, 2.901, -13.676], [2.286, 5.824, -12.371], [6.884, 6.736, -11.69], [7.888, 2.33, -11.54], [7.935, 10.315, -11.494], [4.038, 9.358, -11.379], [5.021, 4.429, -11.256], [4.055, 1.616, -11.042], [4.85, 7.207, -10.331], [1.932, 9.965, -10.056], [6.076, 9.987, -9.947], [1.892, 1.989, -9.91], [2.875, 6.125, -9.873], [6.105, 2.005, -9.7], [2.118, 4.061, -8.614], [1.951, 8.0, -8.564], [1.954, 11.964, -8.541], [6.029, 11.962, -8.476], [6.079, 4.04, -8.423], [5.941, 8.127, -8.377], [3.975, 0.022, -7.106], [0.106, 4.018, -7.102], [8.003, 7.931, -7.091], [4.044, 3.995, -7.064], [3.921, 8.095, -7.046], [0.012, 11.944, -7.056], [4.001, 2.003, -5.664], [3.994, 6.029, -5.676], [3.973, 10.059, -5.638], [0.029, 1.987, -5.692], [0.016, 5.976, -5.66], [0.006, 9.953, -5.658], [6.004, 10.006, -4.245], [6.004, 2.001, -4.245], [6.004, 6.004, -4.245], [2.001, 10.006, -4.245], [2.001, 2.001, -4.245], [2.001, 6.004, -4.245], [6.004, 12.007, -2.83], [6.004, 4.002, -2.83], [6.004, 8.005, -2.83], [2.001, 12.007, -2.83], [2.001, 4.002, -2.83], [2.001, 8.005, -2.83], [0.0, 8.005, -1.415], [0.0, 0.0, -1.415], [0.0, 4.002, -1.415], [4.002, 8.005, -1.415], [4.002, 0.0, -1.415], [4.002, 4.002, -1.415], [0.0, 10.006, 0.0], [0.0, 2.001, 0.0], [0.0, 6.004, 0.0], [4.002, 10.006, 0.0], [4.002, 2.001, 0.0], [4.002, 6.004, 0.0], [2.001, 6.004, 1.415], [2.001, 10.006, 1.415], [2.001, 2.001, 1.415], [6.004, 6.004, 1.415], [6.004, 10.006, 1.415], [6.004, 2.001, 1.415], [2.001, 8.005, 2.83], [2.001, 12.007, 2.83], [2.001, 4.002, 2.83], [6.004, 8.005, 2.83], [6.004, 12.007, 2.83], [6.004, 4.002, 2.83], [4.002, 4.002, 4.245], [4.002, 8.005, 4.245], [4.002, 0.0, 4.245], [8.005, 4.002, 4.245], [8.005, 8.005, 4.245], [8.005, 0.0, 4.245], [4.005, 6.0, 5.675], [4.001, 10.024, 5.671], [4.001, 1.986, 5.678], [-0.008, 5.987, 5.66], [-0.003, 10.027, 5.661], [8.009, 1.99, 5.673], [1.987, 5.987, 7.047], [1.992, 10.053, 7.059], [6.01, 6.01, 7.074], [6.007, 10.045, 7.065], [1.999, 1.964, 7.081], [6.008, 1.958, 7.07], [1.959, 8.014, 8.397], [6.024, 8.048, 8.458], [6.002, 3.959, 8.472], [2.022, 3.968, 8.496], [1.99, 0.013, 8.584], [6.01, 0.002, 8.577], [3.942, 8.106, 9.728], [-0.002, 3.914, 9.84], [0.038, 8.192, 9.861], [4.027, 3.882, 9.897], [4.006, 11.966, 9.976], [7.994, -0.01, 10.012], [4.094, 6.035, 11.154], [7.959, 6.039, 11.15], [3.965, 9.901, 11.294], [7.953, 2.073, 11.492], [0.014, 10.01, 11.581], [4.099, 2.011, 11.576], [2.049, 4.24, 12.552], [2.089, 7.873, 12.883], [6.061, 7.828, 13.035], [1.97, 0.321, 13.259], [6.167, 4.005, 13.421], [4.004, 5.966, 13.884], [0.264, 6.031, 13.863], [5.239, 10.355, 14.409], [3.301, 11.61, 15.536], [1.158, 1.306, 15.885], [1.137, 7.268, 16.01], [6.672, 8.831, 15.997], [3.804, 2.361, 15.931], [1.102, 4.246, 16.013], [3.804, 8.122, 16.037], [6.56, 0.481, 15.945], [6.448, 3.254, 16.148], [6.412, 6.092, 16.137], [3.754, 5.157, 16.226], [1.047, 10.156, 16.039], [5.161, 1.22, 18.416], [5.112, 7.221, 18.536], [2.493, 3.224, 18.481], [7.796, 11.26, 18.393], [2.478, 9.209, 18.445], [7.806, 5.177, 18.565], [2.474, 0.233, 18.352], [2.445, 6.209, 18.552], [7.844, 2.226, 18.525], [5.163, 10.229, 18.315], [7.813, 8.173, 18.536], [5.14, 4.19, 18.628], [3.792, 11.205, 20.818], [3.792, 5.206, 21.094], [1.143, 1.196, 20.963], [6.437, 9.275, 20.836], [1.139, 7.182, 20.988], [6.517, 3.187, 21.054], [1.139, 10.237, 20.888], [1.149, 4.196, 20.999], [6.482, 0.226, 20.913], [3.79, 8.193, 20.974], [6.437, 6.215, 21.008], [3.818, 2.168, 20.925]]}, "structure_relaxed_in_r2scan": {"lattice_angstrom": [[8.005, 0.0, 0.0], [0.0, 12.007, 0.0], [1.313, 5.513, 39.65]], "species": ["Y", "Y", "Y", "Ir", "Y", "Ir", "Y", "Y", "Ir", "Ir", "Ir", "Ir", "Ir", "Y", "Y", "Te", "Y", "Y", "Y", "Te", "Te", "Te", "Te", "Te", "Y", "Te", "Be", "Be", "Be", "Be", "Be", "Be", "Te", "Te", "Te", "Te", "Te", "Te", "Be", "Be", "Be", "Be", "Be", "Be", "Te", "Te", "Te", "Te", "Te", "Te", "Be", "Be", "Be", "Be", "Be", "Be", "Te", "Te", "Te", "Te", "Te", "Te", "Be", "Be", "Be", "Be", "Be", "Be", "Te", "Te", "Te", "Te", "Te", "Te", "Be", "Be", "Be", "Be", "Be", "Be", "Te", "Te", "Te", "Te", "Te", "Te", "Be", "Be", "Be", "Be", "Be", "Be", "Te", "Te", "Te", "Te", "Te", "Te", "Be", "Be", "Be", "Be", "Be", "Be", "Te", "Te", "Te", "Te", "Te", "Te", "Be", "Be", "Be", "Be", "Be", "Be", "Te", "Te", "Te", "Te", "Te", "Te", "Y", "Y", "Y", "Y", "Y", "Ir", "Ir", "Te", "Ir", "Ir", "Ir", "Ir", "Y", "Y", "Y", "Y", "Ir", "Y", "Ir", "Y", "Ir", "Ir", "Ir", "Ir", "Ir", "Ir", "Y", "Y", "Y", "Y", "Y", "Y", "Ir", "Ir", "Ir", "Ir", "Ir", "Ir", "Y", "Y", "Y", "Y", "Y", "Y"], "cartesian_positions_angstrom": [[6.431, 2.735, -16.42], [3.774, 4.692, -16.428], [1.163, 6.636, -16.27], [1.218, 9.516, -16.276], [3.817, 10.625, -16.211], [6.37, 11.792, -16.238], [6.549, 8.742, -16.209], [1.032, 0.623, -16.153], [6.446, 5.789, -16.231], [3.773, 1.642, -16.137], [3.83, 7.689, -16.286], [1.122, 3.642, -16.162], [5.09, 3.718, -14.158], [4.802, 6.79, -13.897], [7.602, 4.621, -13.8], [2.67, 11.898, -13.68], [5.668, 0.836, -13.664], [1.686, 9.066, -13.571], [2.575, 2.891, -13.685], [2.247, 5.848, -12.441], [6.886, 6.726, -11.694], [7.88, 2.306, -11.533], [7.935, 10.315, -11.439], [4.039, 9.358, -11.356], [4.998, 4.429, -11.277], [4.033, 1.619, -11.026], [4.83, 7.166, -10.355], [1.934, 9.962, -10.03], [6.068, 10.0, -9.913], [1.895, 1.982, -9.89], [2.879, 6.125, -9.928], [6.077, 2.014, -9.703], [2.102, 4.063, -8.61], [1.954, 7.982, -8.562], [1.953, 11.96, -8.513], [6.028, 11.978, -8.459], [6.069, 4.052, -8.422], [5.944, 8.112, -8.385], [3.975, 0.024, -7.093], [0.092, 4.017, -7.107], [8.004, 7.936, -7.094], [4.037, 3.992, -7.076], [3.927, 8.087, -7.055], [0.011, 11.946, -7.044], [3.998, 2.007, -5.656], [3.993, 6.026, -5.673], [3.976, 10.05, -5.636], [0.027, 1.994, -5.681], [0.013, 5.978, -5.653], [0.004, 9.954, -5.649], [6.004, 10.006, -4.245], [6.004, 2.001, -4.245], [6.004, 6.004, -4.245], [2.001, 10.006, -4.245], [2.001, 2.001, -4.245], [2.001, 6.004, -4.245], [6.004, 12.007, -2.83], [6.004, 4.002, -2.83], [6.004, 8.005, -2.83], [2.001, 12.007, -2.83], [2.001, 4.002, -2.83], [2.001, 8.005, -2.83], [0.0, 8.005, -1.415], [0.0, 0.0, -1.415], [0.0, 4.002, -1.415], [4.002, 8.005, -1.415], [4.002, 0.0, -1.415], [4.002, 4.002, -1.415], [0.0, 10.006, 0.0], [0.0, 2.001, 0.0], [0.0, 6.004, 0.0], [4.002, 10.006, 0.0], [4.002, 2.001, 0.0], [4.002, 6.004, 0.0], [2.001, 6.004, 1.415], [2.001, 10.006, 1.415], [2.001, 2.001, 1.415], [6.004, 6.004, 1.415], [6.004, 10.006, 1.415], [6.004, 2.001, 1.415], [2.001, 8.005, 2.83], [2.001, 12.007, 2.83], [2.001, 4.002, 2.83], [6.004, 8.005, 2.83], [6.004, 12.007, 2.83], [6.004, 4.002, 2.83], [4.002, 4.002, 4.245], [4.002, 8.005, 4.245], [4.002, 0.0, 4.245], [8.005, 4.002, 4.245], [8.005, 8.005, 4.245], [8.005, 0.0, 4.245], [4.014, 6.002, 5.667], [4.011, 10.027, 5.668], [4.01, 1.986, 5.672], [0.002, 5.986, 5.653], [0.006, 10.031, 5.658], [8.014, 1.991, 5.665], [1.999, 5.988, 7.049], [2.005, 10.058, 7.066], [6.023, 6.0, 7.077], [6.018, 10.049, 7.074], [2.005, 1.968, 7.08], [6.019, 1.965, 7.077], [1.98, 8.02, 8.395], [6.056, 8.04, 8.446], [6.008, 3.958, 8.485], [2.032, 3.971, 8.484], [1.998, 0.021, 8.578], [6.024, 0.013, 8.576], [3.985, 8.078, 9.719], [0.02, 3.933, 9.85], [0.063, 8.157, 9.884], [4.027, 3.877, 9.926], [4.015, 11.986, 9.985], [8.008, 0.01, 10.036], [4.146, 6.041, 11.154], [8.006, 6.038, 11.179], [4.012, 9.897, 11.238], [7.974, 2.11, 11.486], [0.027, 10.016, 11.567], [4.104, 2.009, 11.608], [2.115, 4.257, 12.621], [2.165, 7.932, 12.829], [6.102, 7.818, 13.094], [1.886, 0.394, 13.39], [6.232, 4.011, 13.479], [4.038, 5.99, 13.89], [0.338, 6.116, 13.904], [5.186, 10.366, 14.392], [3.252, 11.578, 15.561], [1.074, 1.298, 15.942], [1.102, 7.227, 16.069], [6.56, 8.928, 16.087], [3.765, 2.327, 15.949], [1.068, 4.226, 16.046], [3.764, 8.132, 16.053], [6.511, 0.44, 15.977], [6.413, 3.25, 16.138], [6.408, 6.133, 16.145], [3.742, 5.151, 16.2], [0.997, 10.124, 16.036], [5.13, 1.208, 18.401], [5.107, 7.213, 18.531], [2.47, 3.208, 18.471], [7.776, 11.236, 18.404], [2.455, 9.2, 18.442], [7.785, 5.179, 18.553], [2.454, 0.205, 18.355], [2.442, 6.192, 18.557], [7.817, 2.216, 18.515], [5.127, 10.225, 18.352], [7.81, 8.168, 18.556], [5.115, 4.182, 18.595], [3.78, 11.206, 20.838], [3.764, 5.182, 21.069], [1.136, 1.188, 20.948], [6.428, 9.268, 20.83], [1.125, 7.174, 20.982], [6.479, 3.188, 21.018], [1.134, 10.238, 20.899], [1.122, 4.187, 20.996], [6.472, 0.222, 20.885], [3.779, 8.18, 20.972], [6.413, 6.194, 20.994], [3.792, 2.156, 20.916]]}}, {"contact_face": "(100)", "contact_strains_percent": [4.8, 4.8], "area_angstrom2": 64.1, "formula": "Be32Ir20Te37Y25", "electron_barrier_eV": 1.48, "hole_barrier_eV": 0.93, "interface_energy_J_per_m2": -0.19, "rough_electron_barriers_at_the_semiconductors_upper_and_lower_faces_from_the_field_in_its_middle_eV": [1.78, 1.18], "k_mesh": [4, 4, 1], "largest_force_eV_per_angstrom": 0.055, "relaxation_settled": true, "thickest_mixed_layer_angstrom": 2.8, "contact_atoms": 45, "contact_atoms_over_3.6_angstrom_from_the_semiconductors": 30, "structure_from_the_learned_potential": {"lattice_angstrom": [[8.005, 0.0, 0.0], [0.0, 8.005, 0.0], [0.5, -0.52, 41.331]], "species": ["Y", "Y", "Y", "Y", "Y", "Ir", "Ir", "Ir", "Ir", "Ir", "Te", "Y", "Y", "Y", "Y", "Y", "Te", "Te", "Te", "Te", "Be", "Be", "Be", "Be", "Te", "Te", "Te", "Te", "Be", "Be", "Be", "Be", "Te", "Te", "Te", "Te", "Be", "Be", "Be", "Be", "Te", "Te", "Te", "Te", "Be", "Be", "Be", "Be", "Te", "Te", "Te", "Te", "Be", "Be", "Be", "Be", "Te", "Te", "Te", "Te", "Be", "Be", "Be", "Be", "Te", "Te", "Te", "Te", "Be", "Be", "Be", "Be", "Te", "Te", "Te", "Te", "Be", "Be", "Be", "Be", "Te", "Te", "Te", "Te", "Y", "Y", "Y", "Y", "Y", "Ir", "Ir", "Ir", "Ir", "Ir", "Y", "Y", "Y", "Y", "Y", "Ir", "Ir", "Ir", "Ir", "Ir", "Y", "Y", "Y", "Y", "Y", "Ir", "Ir", "Ir", "Ir", "Ir"], "cartesian_positions_angstrom": [[2.736, 2.1, -17.692], [4.271, 6.916, -17.687], [1.045, 5.354, -17.672], [7.559, 0.558, -17.646], [5.851, 3.717, -17.633], [5.142, 1.021, -16.02], [3.2, 4.676, -16.037], [6.772, 6.34, -15.948], [0.582, 2.798, -15.916], [1.92, 7.782, -15.802], [6.183, 3.808, -14.707], [3.12, 2.234, -14.445], [4.327, 6.768, -14.407], [0.954, 5.343, -14.359], [7.609, 0.7, -14.281], [6.001, 3.994, -11.797], [7.996, 6.248, -11.436], [4.005, 1.791, -11.396], [0.084, 1.95, -11.36], [3.931, 6.073, -11.356], [1.939, 6.023, -9.924], [5.976, 6.18, -9.915], [6.05, 1.813, -9.919], [2.051, 1.996, -9.908], [6.011, 4.002, -8.568], [2.0, 4.013, -8.544], [2.004, 8.006, -8.483], [6.009, 8.001, -8.39], [3.981, 4.016, -7.109], [0.026, 3.999, -7.103], [3.963, 0.001, -7.033], [0.044, 8.004, -7.031], [4.003, 5.992, -5.667], [4.001, 2.022, -5.675], [0.004, 5.985, -5.668], [0.002, 2.014, -5.668], [6.004, 2.001, -4.245], [6.004, 6.004, -4.245], [2.001, 2.001, -4.245], [2.001, 6.004, -4.245], [6.004, 4.002, -2.83], [6.004, 8.005, -2.83], [2.001, 4.002, -2.83], [2.001, 8.005, -2.83], [0.0, 0.0, -1.415], [0.0, 4.002, -1.415], [4.002, 0.0, -1.415], [4.002, 4.002, -1.415], [0.0, 2.001, 0.0], [0.0, 6.004, 0.0], [4.002, 2.001, 0.0], [4.002, 6.004, 0.0], [2.001, 6.004, 1.415], [2.001, 2.001, 1.415], [6.004, 6.004, 1.415], [6.004, 2.001, 1.415], [2.001, 8.005, 2.83], [2.001, 4.002, 2.83], [6.004, 8.005, 2.83], [6.004, 4.002, 2.83], [4.002, 4.002, 4.245], [4.002, 0.0, 4.245], [8.005, 4.002, 4.245], [8.005, 0.0, 4.245], [4.016, 6.003, 5.675], [3.982, 2.0, 5.675], [0.025, 6.007, 5.648], [-0.023, 1.995, 5.648], [1.952, 1.996, 7.07], [6.049, 6.005, 7.065], [5.994, 1.99, 7.08], [2.005, 6.012, 7.086], [6.037, 4.006, 8.475], [1.957, 3.993, 8.479], [1.983, 0.011, 8.508], [6.019, 7.988, 8.5], [3.998, 3.992, 9.822], [4.002, 7.993, 9.921], [-0.005, 8.007, 9.947], [7.996, 4.006, 9.966], [3.636, 5.929, 11.217], [4.368, 2.047, 11.215], [7.641, 6.01, 11.468], [0.358, 2.003, 11.474], [1.668, 4.904, 13.684], [6.31, 3.12, 13.683], [3.076, 1.615, 13.856], [7.987, 8.01, 13.859], [4.892, 6.412, 13.866], [3.986, 4.006, 15.346], [2.371, 7.199, 15.365], [5.61, 0.824, 15.369], [7.223, 5.54, 15.415], [0.751, 2.479, 15.412], [1.592, 4.808, 17.06], [6.391, 3.208, 17.063], [3.187, 1.613, 17.105], [4.797, 6.403, 17.11], [7.995, 8.01, 17.117], [0.793, 2.411, 18.755], [5.597, 0.8, 18.726], [2.397, 7.215, 18.728], [7.195, 5.612, 18.757], [3.989, 4.008, 18.721], [6.398, 3.209, 20.383], [3.203, 1.613, 20.379], [7.998, 8.018, 20.398], [4.802, 6.404, 20.383], [1.585, 4.806, 20.374], [0.788, 2.44, 22.037], [5.643, 0.812, 22.02], [2.398, 7.212, 21.999], [7.165, 5.6, 22.039], [3.988, 3.983, 22.014]]}, "structure_relaxed_in_r2scan": {"lattice_angstrom": [[8.005, 0.0, 0.0], [0.0, 8.005, 0.0], [0.563, -0.507, 41.381]], "species": ["Y", "Y", "Y", "Y", "Y", "Ir", "Ir", "Ir", "Ir", "Ir", "Te", "Y", "Y", "Y", "Y", "Y", "Te", "Te", "Te", "Te", "Be", "Be", "Be", "Be", "Te", "Te", "Te", "Te", "Be", "Be", "Be", "Be", "Te", "Te", "Te", "Te", "Be", "Be", "Be", "Be", "Te", "Te", "Te", "Te", "Be", "Be", "Be", "Be", "Te", "Te", "Te", "Te", "Be", "Be", "Be", "Be", "Te", "Te", "Te", "Te", "Be", "Be", "Be", "Be", "Te", "Te", "Te", "Te", "Be", "Be", "Be", "Be", "Te", "Te", "Te", "Te", "Be", "Be", "Be", "Be", "Te", "Te", "Te", "Te", "Y", "Y", "Y", "Y", "Y", "Ir", "Ir", "Ir", "Ir", "Ir", "Y", "Y", "Y", "Y", "Y", "Ir", "Ir", "Ir", "Ir", "Ir", "Y", "Y", "Y", "Y", "Y", "Ir", "Ir", "Ir", "Ir", "Ir"], "cartesian_positions_angstrom": [[2.696, 2.071, -17.717], [4.211, 6.874, -17.734], [0.974, 5.367, -17.7], [7.539, 0.575, -17.668], [5.772, 3.692, -17.583], [5.06, 0.901, -16.086], [3.067, 4.666, -16.096], [6.858, 6.431, -15.976], [0.638, 2.703, -15.932], [1.906, 7.762, -15.882], [6.256, 3.843, -14.648], [3.236, 2.216, -14.504], [4.312, 6.62, -14.492], [0.926, 5.414, -14.362], [7.611, 0.759, -14.303], [6.011, 3.995, -11.804], [8.048, 6.194, -11.406], [3.965, 1.857, -11.385], [0.061, 1.919, -11.338], [3.972, 6.121, -11.375], [1.99, 6.024, -9.929], [6.003, 6.179, -9.928], [6.018, 1.823, -9.923], [2.031, 2.001, -9.906], [6.01, 4.006, -8.55], [2.006, 4.016, -8.53], [2.012, 8.008, -8.476], [6.008, 8.001, -8.404], [3.987, 4.013, -7.108], [0.025, 4.006, -7.108], [3.974, -0.001, -7.04], [0.04, 8.006, -7.044], [4.004, 5.994, -5.66], [4.004, 2.018, -5.668], [0.001, 5.993, -5.664], [0.002, 2.016, -5.666], [6.004, 2.001, -4.245], [6.004, 6.004, -4.245], [2.001, 2.001, -4.245], [2.001, 6.004, -4.245], [6.004, 4.002, -2.83], [6.004, 8.005, -2.83], [2.001, 4.002, -2.83], [2.001, 8.005, -2.83], [0.0, 0.0, -1.415], [0.0, 4.002, -1.415], [4.002, 0.0, -1.415], [4.002, 4.002, -1.415], [0.0, 2.001, 0.0], [0.0, 6.004, 0.0], [4.002, 2.001, 0.0], [4.002, 6.004, 0.0], [2.001, 6.004, 1.415], [2.001, 2.001, 1.415], [6.004, 6.004, 1.415], [6.004, 2.001, 1.415], [2.001, 8.005, 2.83], [2.001, 4.002, 2.83], [6.004, 8.005, 2.83], [6.004, 4.002, 2.83], [4.002, 4.002, 4.245], [4.002, 0.0, 4.245], [8.005, 4.002, 4.245], [8.005, 0.0, 4.245], [4.017, 6.003, 5.669], [3.99, 2.002, 5.668], [0.02, 6.008, 5.648], [-0.018, 1.997, 5.647], [1.964, 1.999, 7.071], [6.043, 6.008, 7.073], [5.998, 1.995, 7.086], [2.008, 6.012, 7.087], [6.037, 4.009, 8.483], [1.97, 3.996, 8.483], [1.996, 0.015, 8.501], [6.015, 7.994, 8.501], [4.003, 4.001, 9.84], [4.005, 8.003, 9.929], [0.004, 8.01, 9.936], [8.006, 4.007, 9.966], [3.678, 5.94, 11.237], [4.328, 2.06, 11.237], [7.701, 6.034, 11.44], [0.308, 1.986, 11.452], [1.687, 4.933, 13.677], [6.297, 3.073, 13.68], [3.061, 1.611, 13.872], [7.992, 8.001, 13.865], [4.923, 6.394, 13.88], [3.993, 4.002, 15.361], [2.377, 7.191, 15.385], [5.611, 0.822, 15.388], [7.251, 5.535, 15.412], [0.733, 2.467, 15.412], [1.604, 4.801, 17.063], [6.387, 3.21, 17.076], [3.182, 1.607, 17.124], [4.806, 6.406, 17.124], [7.997, 8.003, 17.133], [0.792, 2.406, 18.747], [5.59, 0.8, 18.735], [2.402, 7.207, 18.729], [7.204, 5.605, 18.75], [3.989, 4.005, 18.729], [6.393, 3.204, 20.418], [3.201, 1.611, 20.397], [7.992, 8.014, 20.413], [4.803, 6.396, 20.391], [1.584, 4.801, 20.382], [0.765, 2.458, 22.037], [5.649, 0.809, 22.034], [2.399, 7.211, 21.989], [7.162, 5.574, 22.036], [3.998, 3.977, 22.023]]}}], "notes_on_the_results": {"notes": ["in cells 1, 2, 3 and 4 the two interfaces together are rich in the semiconductor's anions, as the search could choose among a face's endings and add atoms; a real contact with fewer to draw on could have another barrier", "in all of its cells the two crystals have mixed, so the interface isn't abrupt: the barrier there is that of the mixed layer found, and not of the contact's own crystal and face, and the interface energy includes the heat of that reaction, as far as this thin cell and short search let it go", "the search could add or remove atoms at the chemical potentials given, as if from a reservoir, and the interface energy includes what that gained; had the two crystals been their only source, with pure elements left over, the same cells would give 0.64 J/m², or less if those elements reacted in turn"]}, "run_times": ["structure search with the learned potential PET-MAD, 5 runs (114 to 171 atoms): 394 to 691 s each on 16 vCPUs (AMD EPYC, Intel Xeon).", "r²SCAN relaxation in our DFT code, 4 runs (114 to 171 atoms): 162 to 554 s each on 16 vCPUs (AMD EPYC, Intel Xeon).", "r²SCAN single point in our DFT code (171 atoms): 233 s on 60 vCPUs (AMD EPYC).", "r²SCAN single point in our DFT code (165 atoms): 152 s on 60 vCPUs (AMD EPYC).", "r²SCAN single point in our DFT code, 2 runs (114 to 166 atoms): 292 to 420 s each on 16 vCPUs (AMD EPYC, Intel Xeon)."]}